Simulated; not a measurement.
{"formula": "CsCO2F", "space_group": "P2_1/m", "property": "Bader charges", "method": {"name": "r²SCAN, with Bader's analysis of the density", "program": "our DFT code", "known_error": "In our tests on over 100 crystals, our DFT code's and VASP's mean charges of an element differed by 0.01 e in the median, and by about 0.3 e at most, in perchlorates, where our DFT code's match a calculation with all the electrons."}, "notes": ["A Bader charge is not an oxidation state: in a salt it's usually smaller, and in an alloy it also counts how the atoms share the space.", "Our own script averages the atoms' charges, and gives any maximum of the density on a bond between two like atoms of a non-metal or metalloid to those atoms.", "The remaining notes are on the crystal's structure and ground state.", "The gap in r²SCAN is typically 20 to 30% too narrow, by our tests."], "values": {"mean_charges_e": {"Cs": 0.93, "C": 2.35, "O": -1.3, "F": -0.67}, "mean_basin_volumes_Å3": {"Cs": 36.9, "C": 3.7, "O": 19.3, "F": 17.0}}, "structure": {"cell": {"a": 4.977, "b": 5.993, "c": 7.754, "beta": 109.97}, "sites": [["Cs", "2e", 0.0726, 0.25, 0.2742], ["C", "2e", 0.4915, 0.25, 0.7288], ["O", "4f", 0.3994, 0.061, 0.6909], ["F", "2e", 0.7948, 0.25, 0.8483]], "relaxed_in": "r²SCAN", "starting_structure": "a calculated one, made by putting other elements into a structure from the Materials Project or the Crystallography Open Database and relaxing it with the learned potential PET-OMat"}, "ground_state": {"method": "r²SCAN", "program": "our DFT code", "energy_above_hull_meV_per_atom": 2, "magnetic_order": "none"}, "notes_on_the_results": {"notes": ["The basins leave out 12% of the cell, where the density is under 0.001 electrons per bohr³."]}, "run_times": {"this_property": ["Our DFT code, r²SCAN single point with Bader charges (10 atoms, 180 k-points): 20 s on 4 vCPUs (Intel Xeon)."]}}